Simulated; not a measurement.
{"series": "Core levels after adsorption of GaMe3 on α-Al₂O₃(0001)", "what_changes": "how the surface is ended", "about": "These values are gathered from the members' own records, and the series may have further members that aren't given here. A pair of members is compared in the methods that have both. The methods disagree on it if two put it in opposite orders, each by more than any stated margin, and it's otherwise too close to tell if one is within that margin. Signs are counted likewise. A percentage is null where the mean size is within the margin. Agreement between methods doesn't show that they're right.", "quantities": [{"quantity": "Ga 2p3/2 binding energy from the clean face's vacuum level, in eV", "methods_and_checks": ["Plane-wave PAW DFT in VASP 6.6.1, as the difference of total energies with and without a core hole, corrected on a surface for the hole's periodic images. Each functional takes the same structure, which r²SCAN+rVV10 in our DFT code relaxed, mostly from a learned potential's proposal. Each element's binding energies are tied to one measured line, so the functionals' agreement on their size shows little, and it's their changes between members that test them. The runs have a frozen core, and on our test molecules r²SCAN's 2p shifts of Al, Si, P and S were on average 6 to 7% larger than all-electron PySCF's, by up to 0.6 eV, and some metals' were off by as large a share or more. A small shift whose initial- and final-state parts nearly cancel can be off by a larger one. A member with unlike atoms of an element gives the sort that its note names. Unless the quantity names an element, that atom can be of another element from one member to the next, as the one that binds comes first. Outside metals each face has its own zero, its vacuum level, so a change of binding energy between faces includes that of their potentials, and spectra wouldn't show it as it stands. Members can differ in their site and coverage, and their own records have the known errors."], "members": [{"member": "bare α-Al₂O₃(0001)", "note": "2p3/2 of Ga in GaMe3, bonded to 3 C, and to O of the surface; its sort is unchecked against measurements", "r²SCAN": 1122.7, "HSE06": 1122.71, "PBEsol": 1122.53}, {"member": "hydroxylated α-Al₂O₃(0001), with 15.3 bridging OH per nm²", "note": "2p3/2 of Ga in GaMe3, bonded to 3 C, and to O of the surface; its sort is unchecked against measurements", "r²SCAN": 1120.93, "HSE06": 1120.93, "PBEsol": 1120.82}], "agreement": {"margin": 0.1, "all methods": {"on_each_member's_sign": {"agree": 2, "disagree": 0}, "on_each_pair's_order": {"agree": 1, "disagree": 0}}, "HSE06 against r²SCAN": {"on_each_member's_sign": {"agree": 2, "disagree": 0}, "on_each_pair's_order": {"agree": 1, "disagree": 0}, "mean_difference": 0.005, "mean_absolute_difference_as_percent_of_the_mean_size": 0.0, "mean_absolute_difference_in_changes_between_members_as_percent_of_their_mean_size": 0.6}, "PBEsol against r²SCAN": {"on_each_member's_sign": {"agree": 2, "disagree": 0}, "on_each_pair's_order": {"agree": 1, "disagree": 0}, "mean_difference": -0.14, "mean_absolute_difference_as_percent_of_the_mean_size": 0.0, "mean_absolute_difference_in_changes_between_members_as_percent_of_their_mean_size": 3.4}}}, {"quantity": "shift from free GaMe3's Ga bonded to 3 C, in eV", "methods_and_checks": ["Plane-wave PAW DFT in VASP 6.6.1, as the difference of total energies with and without a core hole, corrected on a surface for the hole's periodic images. Each functional takes the same structure, which r²SCAN+rVV10 in our DFT code relaxed, mostly from a learned potential's proposal. Each element's binding energies are tied to one measured line, so the functionals' agreement on their size shows little, and it's their changes between members that test them. The runs have a frozen core, and on our test molecules r²SCAN's 2p shifts of Al, Si, P and S were on average 6 to 7% larger than all-electron PySCF's, by up to 0.6 eV, and some metals' were off by as large a share or more. A small shift whose initial- and final-state parts nearly cancel can be off by a larger one. A member with unlike atoms of an element gives the sort that its note names. Unless the quantity names an element, that atom can be of another element from one member to the next, as the one that binds comes first. Outside metals each face has its own zero, its vacuum level, so a change of binding energy between faces includes that of their potentials, and spectra wouldn't show it as it stands. Members can differ in their site and coverage, and their own records have the known errors."], "members": [{"member": "bare α-Al₂O₃(0001)", "note": "2p3/2 of Ga in GaMe3, bonded to 3 C, and to O of the surface; counted from free GaMe3's Ga bonded to 3 C; its sort is unchecked against measurements", "r²SCAN": -0.46, "HSE06": -0.45, "PBEsol": -0.54}, {"member": "hydroxylated α-Al₂O₃(0001), with 15.3 bridging OH per nm²", "note": "2p3/2 of Ga in GaMe3, bonded to 3 C, and to O of the surface; counted from free GaMe3's Ga bonded to 3 C; its sort is unchecked against measurements", "r²SCAN": -2.22, "HSE06": -2.23, "PBEsol": -2.25}], "agreement": {"margin": 0.1, "all methods": {"on_each_member's_sign": {"agree": 2, "disagree": 0}, "on_each_pair's_order": {"agree": 1, "disagree": 0}}, "HSE06 against r²SCAN": {"on_each_member's_sign": {"agree": 2, "disagree": 0}, "on_each_pair's_order": {"agree": 1, "disagree": 0}, "mean_difference": 0.0, "mean_absolute_difference_as_percent_of_the_mean_size": 0.7, "mean_absolute_difference_in_changes_between_members_as_percent_of_their_mean_size": 1.1}, "PBEsol against r²SCAN": {"on_each_member's_sign": {"agree": 2, "disagree": 0}, "on_each_pair's_order": {"agree": 1, "disagree": 0}, "mean_difference": -0.055, "mean_absolute_difference_as_percent_of_the_mean_size": 4.1, "mean_absolute_difference_in_changes_between_members_as_percent_of_their_mean_size": 2.8}}}, {"quantity": "C 1s binding energy from the clean face's vacuum level, in eV", "methods_and_checks": ["Plane-wave PAW DFT in VASP 6.6.1, as the difference of total energies with and without a core hole, corrected on a surface for the hole's periodic images. Each functional takes the same structure, which r²SCAN+rVV10 in our DFT code relaxed, mostly from a learned potential's proposal. Each element's binding energies are tied to one measured line, so the functionals' agreement on their size shows little, and it's their changes between members that test them. The runs have a frozen core, and on our test molecules r²SCAN's 2p shifts of Al, Si, P and S were on average 6 to 7% larger than all-electron PySCF's, by up to 0.6 eV, and some metals' were off by as large a share or more. A small shift whose initial- and final-state parts nearly cancel can be off by a larger one. A member with unlike atoms of an element gives the sort that its note names. Unless the quantity names an element, that atom can be of another element from one member to the next, as the one that binds comes first. Outside metals each face has its own zero, its vacuum level, so a change of binding energy between faces includes that of their potentials, and spectra wouldn't show it as it stands. Members can differ in their site and coverage, and their own records have the known errors."], "members": [{"member": "bare α-Al₂O₃(0001)", "note": "1s of C in GaMe3, bonded to 3 H and Ga, and to Al of the surface; its sort is unchecked against measurements", "r²SCAN": 289.6, "HSE06": 289.62, "PBEsol": 289.67}, {"member": "hydroxylated α-Al₂O₃(0001), with 15.3 bridging OH per nm²", "note": "1s of C in GaMe3, bonded to 3 H and Ga; its sort is unchecked against measurements", "r²SCAN": 288.0, "HSE06": 288.0, "PBEsol": 288.09}], "agreement": {"margin": 0.1, "all methods": {"on_each_member's_sign": {"agree": 2, "disagree": 0}, "on_each_pair's_order": {"agree": 1, "disagree": 0}}, "HSE06 against r²SCAN": {"on_each_member's_sign": {"agree": 2, "disagree": 0}, "on_each_pair's_order": {"agree": 1, "disagree": 0}, "mean_difference": 0.01, "mean_absolute_difference_as_percent_of_the_mean_size": 0.0, "mean_absolute_difference_in_changes_between_members_as_percent_of_their_mean_size": 1.2}, "PBEsol against r²SCAN": {"on_each_member's_sign": {"agree": 2, "disagree": 0}, "on_each_pair's_order": {"agree": 1, "disagree": 0}, "mean_difference": 0.08, "mean_absolute_difference_as_percent_of_the_mean_size": 0.0, "mean_absolute_difference_in_changes_between_members_as_percent_of_their_mean_size": 1.2}}}, {"quantity": "shift from free GaMe3's C bonded to 3 H and Ga, in eV", "methods_and_checks": ["Plane-wave PAW DFT in VASP 6.6.1, as the difference of total energies with and without a core hole, corrected on a surface for the hole's periodic images. Each functional takes the same structure, which r²SCAN+rVV10 in our DFT code relaxed, mostly from a learned potential's proposal. Each element's binding energies are tied to one measured line, so the functionals' agreement on their size shows little, and it's their changes between members that test them. The runs have a frozen core, and on our test molecules r²SCAN's 2p shifts of Al, Si, P and S were on average 6 to 7% larger than all-electron PySCF's, by up to 0.6 eV, and some metals' were off by as large a share or more. A small shift whose initial- and final-state parts nearly cancel can be off by a larger one. A member with unlike atoms of an element gives the sort that its note names. Unless the quantity names an element, that atom can be of another element from one member to the next, as the one that binds comes first. Outside metals each face has its own zero, its vacuum level, so a change of binding energy between faces includes that of their potentials, and spectra wouldn't show it as it stands. Members can differ in their site and coverage, and their own records have the known errors."], "members": [{"member": "bare α-Al₂O₃(0001)", "note": "1s of C in GaMe3, bonded to 3 H and Ga, and to Al of the surface; counted from free GaMe3's C bonded to 3 H and Ga; its sort is unchecked against measurements", "r²SCAN": 0.03, "HSE06": 0.02, "PBEsol": 0.0}, {"member": "hydroxylated α-Al₂O₃(0001), with 15.3 bridging OH per nm²", "note": "1s of C in GaMe3, bonded to 3 H and Ga; counted from free GaMe3's C bonded to 3 H and Ga; its sort is unchecked against measurements", "r²SCAN": -1.57, "HSE06": -1.59, "PBEsol": -1.58}], "agreement": {"margin": 0.1, "all methods": {"on_each_member's_sign": {"agree": 1, "disagree": 0, "too_close_to_tell": 1}, "on_each_pair's_order": {"agree": 1, "disagree": 0}}, "HSE06 against r²SCAN": {"on_each_member's_sign": {"agree": 1, "disagree": 0, "too_close_to_tell": 1}, "on_each_pair's_order": {"agree": 1, "disagree": 0}, "mean_difference": -0.015, "mean_absolute_difference_as_percent_of_the_mean_size": 1.9, "mean_absolute_difference_in_changes_between_members_as_percent_of_their_mean_size": 0.6}, "PBEsol against r²SCAN": {"on_each_member's_sign": {"agree": 1, "disagree": 0, "too_close_to_tell": 1}, "on_each_pair's_order": {"agree": 1, "disagree": 0}, "mean_difference": -0.02, "mean_absolute_difference_as_percent_of_the_mean_size": 2.5, "mean_absolute_difference_in_changes_between_members_as_percent_of_their_mean_size": 1.2}}}, {"quantity": "shift from the substrate's own line, of a surface atom that the species has changed, in eV", "methods_and_checks": ["Plane-wave PAW DFT in VASP 6.6.1, as the difference of total energies with and without a core hole, corrected on a surface for the hole's periodic images. Each functional takes the same structure, which r²SCAN+rVV10 in our DFT code relaxed, mostly from a learned potential's proposal. Each element's binding energies are tied to one measured line, so the functionals' agreement on their size shows little, and it's their changes between members that test them. The runs have a frozen core, and on our test molecules r²SCAN's 2p shifts of Al, Si, P and S were on average 6 to 7% larger than all-electron PySCF's, by up to 0.6 eV, and some metals' were off by as large a share or more. A small shift whose initial- and final-state parts nearly cancel can be off by a larger one. A member with unlike atoms of an element gives the sort that its note names. Unless the quantity names an element, that atom can be of another element from one member to the next, as the one that binds comes first. Outside metals each face has its own zero, its vacuum level, so a change of binding energy between faces includes that of their potentials, and spectra wouldn't show it as it stands. Members can differ in their site and coverage, and their own records have the known errors."], "members": [{"member": "bare α-Al₂O₃(0001)", "note": "1s of surface O bonded to 3 Al, and to Ga of the species; its sort is unchecked against measurements", "r²SCAN": 0.7, "HSE06": 0.73, "PBEsol": 0.68}, {"member": "hydroxylated α-Al₂O₃(0001), with 15.3 bridging OH per nm²", "note": "1s of surface O bonded to H and 2 Al, and to Ga of the species; its sort is unchecked against measurements", "r²SCAN": 1.8, "HSE06": 1.82, "PBEsol": 1.68}], "agreement": {"margin": 0.1, "all methods": {"on_each_member's_sign": {"agree": 2, "disagree": 0}, "on_each_pair's_order": {"agree": 1, "disagree": 0}}, "HSE06 against r²SCAN": {"on_each_member's_sign": {"agree": 2, "disagree": 0}, "on_each_pair's_order": {"agree": 1, "disagree": 0}, "mean_difference": 0.025, "mean_absolute_difference_as_percent_of_the_mean_size": 2.0, "mean_absolute_difference_in_changes_between_members_as_percent_of_their_mean_size": 0.9}, "PBEsol against r²SCAN": {"on_each_member's_sign": {"agree": 2, "disagree": 0}, "on_each_pair's_order": {"agree": 1, "disagree": 0}, "mean_difference": -0.07, "mean_absolute_difference_as_percent_of_the_mean_size": 5.6, "mean_absolute_difference_in_changes_between_members_as_percent_of_their_mean_size": 9.1}}}]}